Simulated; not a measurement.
{"formula": "CeVO3", "space_group": "P2_1/c", "property": "Bader charges", "method": {"name": "r²SCAN+U (U = 1 eV on Ce and 1 eV on V), with Bader's analysis of the density", "program": "our DFT code", "known_error": "In our tests on over 100 crystals, our DFT code's and VASP's mean charges of an element differed by 0.01 e in the median, and by about 0.3 e at most, in perchlorates, where our DFT code's match a calculation with all the electrons."}, "notes": ["A Bader charge is not an oxidation state: in a salt it's usually smaller, and in an alloy it also counts how the atoms share the space.", "Our own script averages the atoms' charges, and gives any maximum of the density on a bond between two like atoms of a non-metal or metalloid to those atoms.", "The remaining notes are on the crystal's structure and ground state.", "In our tests on oxides, the gap in r²SCAN with a U missed measured ones by 0.5 eV on average, and was about as often too wide as too narrow.", "r²SCAN+U can choose the wrong magnetic order, or give one to a crystal that really has none.", "With a U, an order of the d orbitals can distort a crystal far more than it really does."], "caution": "The crystal's structure or ground state is in some doubt; see the notes after the results.", "values": {"mean_charges_e": {"Ce": 2.12, "V": 1.93, "O": -1.35}, "mean_basin_volumes_Å3": {"Ce": 16.8, "V": 7.6, "O": 11.9}}, "structure": {"cell": {"a": 7.709, "b": 5.515, "c": 5.655, "beta": 90.19}, "sites": [["Ce", "4e", 0.2501, 0.0102, 0.459], ["V", "2a", 0, 0, 0], ["V", "2b", 0.5, 0, 0], ["O", "4e", 0.0419, 0.2108, 0.7023], ["O", "4e", 0.25, 0.5784, 0.5181], ["O", "4e", 0.4574, 0.2016, 0.7134]], "relaxed_in": "r²SCAN+U (U = 1 eV on Ce and 1 eV on V)", "starting_structure": "a measured one from the Crystallography Open Database"}, "ground_state": {"method": "r²SCAN+U", "program": "our DFT code", "energy_above_hull_meV_per_atom": 0, "magnetic_order": "ferrimagnetic", "kind_of_order_is_decided_in_this_method": false}, "notes_on_the_results": {"notes": ["The remaining notes are on the crystal's structure and ground state.", "The crystal's structure is within 0.1 Å of space group Pnma.", "The crystal's relaxation began in space group Pnma with 20 atoms in the primitive cell, and didn't keep that symmetry.", "One compound that might be among its lowest competing phases, Ce₁₆O₂₇ (from the Materials Project, space group P1, with 86 atoms in its primitive cell), went uncalculated, so the energy above the hull may be too low.", "Learned potentials relaxed some other structures of this formula and put them higher, and DFT didn't calculate them, so one may still be lower.", "The magnetic order is undecided, since the lowest states are too close to rank with confidence.", "The gap depends on the order: in r²SCAN+U and on the same k-points, another state, with opposed spins and no net moment, has a gap that is 0.10 eV wider."]}, "run_times": {"this_property": ["Our DFT code, r²SCAN+U single point with Bader charges (20 atoms, 160 k-points, spin-polarised): 2.1 min on 16 vCPUs (AMD EPYC)."]}}